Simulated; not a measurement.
{"formula": "Mn12Zn4CN3", "space_group": "P4/mmm", "property": "plasma frequency and Fermi velocity", "method": {"name": "r²SCAN", "program": "The DFT code and BoltzTraP2 26.3.1", "known_error": "In our tests on 28 metals, its plasma frequencies missed the measured ones by 13% in the median and were mostly too high, most of all in the magnets Fe and FeSn, at 1.7 and 2.6 times the measured."}, "notes": ["BoltzTraP2 interpolated the bands from 1356 irreducible k-points. The sums over the Fermi surface are at 300 K, without spin–orbit coupling. The plasma frequency is Drude's, unscreened. All electrons are taken to have one mean free path λ, which isn't calculated. Correlations that make electrons heavier are left out.", "These are the figures of the magnetic order that is given, and can change much with that order.", "The remaining notes are on the crystal's structure and ground state.", "r²SCAN can give a metal moments that are too large, or that the real one lacks, and can choose the wrong order.", "r²SCAN's large moments on Mn made several metals' volumes over 5% too large in our tests."], "caution": "The crystal's structure or ground state is in some doubt; see the notes after the results.", "structure": {"cell": {"a": 3.982, "c": 15.638}, "sites": [["Mn", "2e", 0, 0.5, 0.5], ["Mn", "2f", 0, 0.5, 0], ["Mn", "2g", 0, 0, 0.1256], ["Mn", "2g", 0, 0, 0.3749], ["Mn", "4i", 0, 0.5, 0.2466], ["Zn", "2h", 0.5, 0.5, 0.1194], ["Zn", "2h", 0.5, 0.5, 0.3748], ["C", "1a", 0, 0, 0], ["N", "1b", 0, 0, 0.5], ["N", "2g", 0, 0, 0.2485]], "relaxed_in": "r²SCAN", "starting_structure": "a calculated one from the Materials Project"}, "values": {"plasma_frequency_eV": 2.13, "rms_fermi_velocity_1e5_m_per_s": 2.27, "resistivity_times_mean_free_path_1e-16_ohm_m2": 29.3, "lowest_plasma_frequency_eV": 1.16, "highest_plasma_frequency_eV": 2.48, "resistivity_times_mean_free_path_along_best_axis_1e-16_ohm_m2": 22.4, "resistivity_times_mean_free_path_along_worst_axis_1e-16_ohm_m2": 76.4, "spin_polarisation_of_current_percent": -12}, "ground_state": {"method": "r²SCAN", "program": "dft", "energy_above_hull_meV_per_atom": 0, "magnetic_order": "ferrimagnetic", "kind_of_order_is_decided_in_this_method": false}, "notes_on_the_results": {"notes": ["The plasma frequency is 2.48 eV in the ab plane and 1.16 along c, with a root mean square of 2.13.", "The resistivity times λ is 22.4 × 10⁻¹⁶ Ω m² in the ab plane and 76.4 along c, with a harmonic mean of 29.3.", "The mean plasma frequency is 1.41 eV for the majority spin and 1.60 eV for the minority spin, which add in squares. In these sums the two spins have 0.11 and 0.31 states per eV and atom, with root-mean-square velocities of 2.99 and 1.96 × 10⁵ m/s. With one relaxation time, the current's spin polarisation is 12%, in favour of the minority spin.", "The remaining notes are on the crystal's structure and ground state.", "The magnetic order is undecided, since the lowest states are too close to rank with confidence."]}, "run_times": {"this_property": ["r²SCAN single point with band energies, 13 runs (20 atoms, 400 k-points, spin-polarised): from 20 s (bands at 44 k-points) to 92 s (bands at 320 k-points) on 16 vCPUs (AMD EPYC), summing to 14 min.", "BoltzTraP2, band interpolation and Boltzmann transport, 5 runs (20 atoms, 15 bands): from 6 s (44 irreducible k-points) to 32 s (1,356 irreducible k-points) on 4 vCPUs (AMD EPYC), summing to 67 s.", "Together these used 3.7 vCPU-hours."]}}